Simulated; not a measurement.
{"formula": "KLiBeF4", "space_group": "P6_3", "property": "surface energy and band edges", "of": {"face": "(1 0 -1 2)", "terminations": ["F, with F at 0.30 Å and Li at 0.58 Å beneath it as cut", "F, with F at 0.47 Å and Be at 0.56 Å beneath it as cut"]}, "method": {"name": "r²SCAN on a slab", "program": "dft"}, "notes": ["The cut breaks 13.0 K–F (2.78 to 2.90 Å), 4.9 Li–F (1.82 to 1.83 Å) and 1.6 Be–F (1.55 Å) bonds per nm², for the two new faces together.", "The slab's two sides differ, so its energy and stress are their means, and any pair of numbers is in the order of the terminations.", "The slab is bare and stoichiometric. A learned potential (PET-OMat) chose its cut.", "The remaining notes are on the crystal's structure and ground state.", "The gap of a halide in r²SCAN is typically 25 to 35% too narrow, by our tests."], "caution": "Some of these results are doubtful; see the notes after them.", "structure": {"cell": {"a": 5.016, "c": 8.602}, "sites": [["K", "2a", 0, 0, 0], ["Li", "2b", "1/3", "2/3", 0.1949], ["Be", "2b", "1/3", "2/3", 0.8028], ["F", "2b", "1/3", "2/3", 0.9832], ["F", "6c", 0.0395, 0.6654, 0.7472]], "relaxed_in": "r²SCAN", "starting_structure": "a calculated one from the Materials Project", "slab": {"atoms": 84, "thickness_A": 18.3, "surface_cell": {"a": 5.02, "b": 12.23, "gamma": 90.0}}}, "values": {"mean_surface_energy_J_per_m2": null, "ionisation_energy_eV": null, "electron_affinity_eV": null}, "ground_state": {"method": "r²SCAN", "program": "dft", "energy_above_hull_meV_per_atom": 0, "magnetic_order": "none"}, "notes_on_the_results": {"notes": ["Those differ slightly, which adds to the error of any difference between the runs, and can by itself fail a check.", "As cut, the slab has an electric field inside, from a polar cut or from charge that passes between its sides, and it wasn't relaxed. Another termination of this face needn't have one. Such a field tilts a slab's levels, and makes its energy depend on its thickness. So its figures are unreliable, and none is given as a value."], "on_the_method": {"known_error": "None applies, since it gives no value."}}, "run_times": {"this_property": ["The learned potential PET-OMat, first guess at the structure, which DFT may not use (14 atoms): 8 s on 4 vCPUs (AMD EPYC).", "The learned potential PET-OMat, screening and relaxations of candidate slabs, 5 runs (at most 128 atoms): from 2.1 min (1 face) to 9.2 min (14 faces) on 16 vCPUs, summing to 18 min.", "r²SCAN single point (42 atoms, 16 k-points, cell with vacuum): 61 s on 4 vCPUs (Intel Xeon).", "r²SCAN single point (42 atoms, 121 k-points, cell with vacuum): 56 s on 16 vCPUs (Intel Xeon).", "r²SCAN single point, 7 runs: from 7 s (14 atoms, 48 k-points) to 1.9 min (84 atoms, 6 k-points, cell with vacuum) on 4 vCPUs, summing to 3.1 min.", "r²SCAN single point, 15 runs: from 10 s (14 atoms, 968 k-points) to 5.3 min (84 atoms, 55 k-points, cell with vacuum) on 16 vCPUs, summing to 15 min.", "r²SCAN relaxation in a fixed cell, 6 runs (cell with vacuum): from 17 s (42 atoms, 8 k-points, 6 steps) to 79 s (140 atoms, 4 k-points, 9 steps) on 16 vCPUs, summing to 4.3 min.", "r²SCAN single point with band energies, 3 runs (cell with vacuum): from 44 s (98 atoms, 9 k-points, bands at 16 k-points) to 1.9 min (140 atoms, 6 k-points, bands at 14 k-points) on 16 vCPUs, summing to 3.8 min.", "r²SCAN single point with band energies (14 atoms, 48 k-points, bands at 1 k-point): 7 s on 4 vCPUs (Intel Xeon).", "HSE06 single point with band energies (14 atoms, 48 k-points, bands at 2 k-points): 9 s on 16 vCPUs (AMD EPYC).", "HSE06 single point (42 atoms, 6 k-points, cell with vacuum): 35 s on 16 vCPUs (Intel Xeon).", "Together these used 12 vCPU-hours.", "These runs were for 8 cuts of its faces together."]}}